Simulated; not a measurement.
{"fragment": "H", "formula": "H", "face": "δ-Ni₂Si(100)", "about": "Part of a network of reactions for the thermal atomic layer deposition of Ni2Si on itself. The slab was cut from the crystal at rev-vdW-DF2's lattice (a = 5.016, b = 3.715, c = 7.040 Å), and is 6.9 Å thick, with its lowest 44% of atoms held and Ni outermost. In rev-vdW-DF2 it had the lowest surface energy, by only 1 to 3%, of 57 endings of 9 low-index faces that aren't polar, each in its smallest cell, at chemical potentials midway between those of the film's equilibria with its two neighbouring solids. In rev-vdW-DF2's tests of this slab with Cl, CO and an adatom, a finer k-mesh than the energies' moved an energy of adsorption by up to 0.007 eV (0.5%), a wider cell (where the site was the same) by 0.009 eV (0.7%), and more held layers by 0.07 eV (5.0%), where the percentages are of those energies' mean size. The film is taken to be this form of the crystal, though it may grow in another, or be amorphous.", "method": "Plane-wave PAW DFT. rev-vdW-DF2 made the structures and vibrations, from starts that learned potentials proposed, and r²SCAN+rVV10, optB88-vdW and RPBE are single points on those structures. optB88-vdW is close kin to rev-vdW-DF2, so their agreement shows little, and RPBE has no dispersion, so it binds large fragments too weakly. A star marks what is adsorbed. Each fragment is alone in its cell on a clean face, where a film that grows is crowded and rough. Energies are electronic, with no zero-point energy unless they say so. The slab is Ni48Si24, with its lowest 32 atoms held, in a cell of 1.05 nm² by 20 Å, with a dipole correction. Its k-mesh is 2×2 shifted for structures and 3×3 for energies, which are extrapolated from a Gaussian smearing of 0.2 eV. Each energy had a search for lower electronic states. rev-vdW-DF2's also tested for a magnet, and the other methods have spin only where it found one. Free molecules and solids were relaxed in rev-vdW-DF2 too, in cells and meshes of their own, and each method has one cutoff for them and the slab. Atoms count as bonded within 1.22 times the sum of their covalent radii plus 0.1 Å, and hollows of different stacking aren't told apart. Wavenumbers are with the slab held still, so by the reduced mass the stretch of a bond to one of its atoms is too low, by up to about half where that atom is much the lighter.", "search": "The learned potential PET-MAD relaxed 32 starts, which were made by docking it at random sites. Another learned potential relaxed 48 more starts. DFT relaxed 5 of the proposed structures.", "known_errors": ["Against 9 binding energies of H, O and small molecules on Ru, Rh and Ir, derived from measurements, the mean absolute error was 0.33 eV (29% of the mean size) in rev-vdW-DF2, 0.49 (43%) in r²SCAN+rVV10, 0.33 (29%) in optB88-vdW and 0.29 (25%) in RPBE. In rev-vdW-DF2, all of them were too strong. RPBE's error is mostly that of NH₃ and two alkanes, which it binds too weakly or not at all. In rev-vdW-DF2, 7 differences between them of over 0.2 eV (0.61 on average) were 25% off, and 100% had the right sign. So rev-vdW-DF2 missed our pass mark (0.2 eV and 25%, with differences under 50% off and 85% right in sign). Trends between faces are barely tested. No measured case had a halogen, a precursor or a large ligand, or was on Mo or a compound.", "A random 75 early fragments were searched again, about three times as hard and from another seed. In rev-vdW-DF2 that found a state over 0.1 eV lower (3% of a mean formation energy) in 6 of them, by at most 0.8 eV. The larger ones among them had had about 50 to 65 starts on PET-MAD, where later ones have 112."], "formation_energy_eV": {"reaction": "0.5 H2(g) → H*", "rev-vdW-DF2": -0.27, "r²SCAN+rVV10": -0.34, "optB88-vdW": -0.22, "RPBE": -0.18, "range": "0.16 eV, 63% of their mean size (0.12 eV without RPBE)", "signs": "agree"}, "in_rev-vdW-DF2": {"bonded": "H to 2 Ni", "bonds_to_the_slab_Å": {"H1–Ni(s)": [1.64, 1.66]}, "bader_charge_e": -0.22, "work_function_eV": {"clean": 4.95, "with_it": 5.0}, "d_band_centre_of_the_bonded_atoms_when_clean_eV": -1.48, "largest_move_of_a_slab_atom_Å": 0.21, "wavenumbers_cm-1": "291 1042 1289", "poses_and_their_eV_above_it_on_the_structures_mesh": [["H to 2 Ni", 0.0], ["H to 1 Ni and 1 Si", 0.1], ["H to 1 Ni and 1 Si", 0.13], ["H to 3 Ni", 0.22], ["H to 3 Ni", 0.34]], "structure_Å": "H1 0.00 0.00 0.84; Ni(s) 0.68 0.69 -0.48; Ni(s) -0.99 -1.08 0.06"}, "run_times": ["a search for a fragment's poses with the learned potential PET-MAD (73 atoms): 54 s on 16 vCPUs (AMD EPYC).", "relaxations with a learned potential, and not DFT (73 atoms): 4 s on one shared H100.", "rev-vdW-DF2 relaxation of a slab, 6 runs (72 to 73 atoms): 23 to 83 s each on 16 vCPUs (AMD EPYC).", "rev-vdW-DF2 single point on a slab, with a search for lower electronic states, 3 runs (72 to 73 atoms): 23 to 330 s each on 16 vCPUs (AMD EPYC).", "r²SCAN+rVV10 single point on a slab, with a search for lower electronic states, 2 runs (72 to 73 atoms): 88 to 119 s each on 16 vCPUs (AMD EPYC).", "optB88-vdW single point on a slab, with a search for lower electronic states, 2 runs (72 to 73 atoms): 31 s each on 16 vCPUs (AMD EPYC).", "RPBE single point on a slab, with a search for lower electronic states, 2 runs (72 to 73 atoms): 28 to 31 s each on 16 vCPUs (AMD EPYC).", "rev-vdW-DF2 force constants of an adsorbate by finite differences in the DFT code (73 atoms): 107 s on 16 vCPUs (AMD EPYC)."]}